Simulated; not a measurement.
{"formula": "NbC", "space_group": "Fm-3m", "property": "Raman spectrum", "method": {"name": "harmonic modes at Γ, from force constants by perturbation theory in r²SCAN", "program": "The DFT code, with our own scripts for the modes and their symmetries", "known_error": "In our tests on 8 metals, half of 23 measured Raman lines were met within 2.1%, but three were 13 to 15% off."}, "notes": ["The k-points can move a metal's low modes far: in our tests a denser mesh raised one by half in one metal, and made a large imaginary one real in another."], "values": {"lines_allowed_by_symmetry": 0, "strongest_line_cm-1": null, "strongest_line_percent_of_area": null, "strongest_line_efficiency_1e-9_per_cm_per_sr": 0, "total_efficiency_1e-9_per_cm_per_sr": 0, "lines": [], "optical_modes_by_where_symmetry_allows_them": {"infrared": "T1u"}}, "structure": {"cell": {"a": 4.482}, "sites": [["Nb", "4a", 0, 0, 0], ["C", "4b", 0.5, 0.5, 0.5]], "relaxed_in": "r²SCAN", "starting_structure": "a measured one from the Crystallography Open Database"}, "ground_state": {"method": "r²SCAN", "program": "dft", "energy_above_hull_meV_per_atom": 5, "magnetic_order": "none"}, "notes_on_the_results": {"notes": ["There is no first-order Raman line. Weaker scattering by pairs of phonons isn't calculated.", "A separate calculation of its harmonic spectrum, by frozen waves, found no imaginary mode at its own wavevectors."]}, "run_times": {"this_property": ["r²SCAN DFPT Γ-point phonons with their ground state (2 atoms, 21×21×21 k-mesh): 12 s on 16 vCPUs (AMD EPYC)."]}}